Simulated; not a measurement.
{"formula": "HfZrCr4", "space_group": "F222", "property": "magnetic ground state among collinear orders", "method": {"name": "r²SCAN", "program": "dft", "known_error": "On metals of V to Ni other than oxides and halides in our tests, it told rightly whether a magnet has a net moment or is an antiferromagnet in 82 of 96, made strong magnets' net moments 14% too large on average, and gave moments to 13 of 22 that have no magnetic order. Its competing phases and elements may have used one too. Put on one zero, their energies agreed within 0.13 meV per atom in nine of ten, but about one magnetic run in fifty ended in another state."}, "notes": ["The moments are spins alone, and a site's is that within a sphere whose radius is about 0.4 of its atom's shortest bond.", "The values with spin–orbit coupling rest on a further run, with no atom moved and the spins started along c. All the others leave it out.", "r²SCAN puts the magnetic metals Cr, Fe and Co too low in energy beside many of their compounds, so one that has been made can seem unstable, most of all where that element is among its competing phases.", "r²SCAN can give a metal moments that are too large, or that the real one lacks, and can choose the wrong order."], "caution": "Some of these results are doubtful; see the notes after them.", "values": {"magnetic_order": "antiferromagnetic", "kind_of_order_is_decided_in_this_method": true, "net_moment_μB_per_formula_unit": 0.0, "site_moments_μB": {"Cr": [2.36, -2.36]}, "with_spin_orbit": {"sizes_of_spin_moments_μB": {"Cr": 2.36}}, "without_it_on_the_same_k_points": {"sizes_of_spin_moments_μB": {"Cr": 2.36}}, "list_of_orders": [{"order": "the ground state's order (spins opposed in 2/3 of the Cr–Cr pairs at 2.58 Å, 1/3 at 4.47 Å and 2/3 at 5.16 Å)", "energy_meV_per_magnetic_atom": -132}, {"order": "spins opposed in 2/3 of the Cr–Cr pairs at 2.58 Å, 2/3 at 4.47 Å and none at 5.16 Å", "energy_meV_per_magnetic_atom": -108}, {"order": "spins opposed in half of the Cr–Cr pairs at 5.16 Å (1.3 μB on only 1/4 of the Cr)", "energy_meV_per_magnetic_atom": -5.0}, {"order": "no moments", "energy_meV_per_magnetic_atom": 0}]}, "structure": {"cell": {"a": 7.17, "b": 7.187, "c": 7.531}, "sites": [["Hf", "4a", 0, 0, 0], ["Zr", "4c", 0.25, 0.25, 0.25], ["Cr", "16k", 0.1218, 0.1286, 0.625]], "relaxed_in": "r²SCAN", "starting_structure": "a calculated one from the Open Quantum Materials Database"}, "ground_state": {"method": "r²SCAN", "program": "dft", "energy_above_hull_meV_per_atom": 112}, "notes_on_the_results": {"notes": ["By their coarse meshes of k-points, the list's energies can be several meV off.", "The crystal's structure is within 0.1 Å of space group I-4m2.", "The crystal's relaxation began in space group F-43m with 6 atoms in the primitive cell, and didn't keep that symmetry.", "Spins are opposed in all of the Cr–Cr pairs at 2.54 Å and in all at 2.57 Å.", "This is the lowest state found from 21 collinear starts. The list's distances and energies, per Cr, are from rougher runs with fewer k-points, on one structure from earlier in the search, far from the final one. With the two compared states relaxed and with the full k-points, this state lies 50 meV per Cr below the state without moments."]}}